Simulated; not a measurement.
{"formula": "C15H12N4O2", "space_group": "P-1", "property": "orbital make-up of the electronic states", "method": {"name": "r²SCAN+rVV10, with Löwdin's projections of the states", "program": "our DFT code", "known_error": "In our tests on 61 crystals, our DFT code and VASP agreed within 0.05 eV on a centre and 1 point on a share nine times in ten, but another choice of orbitals often changes a share by 10 to 60% of itself, and typically moves a centre by 0.1 eV, or by 0.3 for an early metal's d and 0.7 for a metal's p."}, "notes": ["Our DFT code projects the states on free atoms' orbitals, made orthogonal by Löwdin's method, and our own script averages over energy, so counts and shares are approximate.", "A shell's centre is the mean energy of the middle 80% of its filled states, over all its element's atoms, and its marks are the means around their 10% and 90% points. Its count includes its share of the bonds, so a formally empty shell has one too.", "Energies are from the valence-band top, and states are counted down to −12 eV. A shell may have gaps between its marks, so its centre is a mean and needn't be a level. Weight in a distant band can pull a mark far out, and the centre too.", "The shares of the highest filled and the lowest empty state are means over any states that are degenerate with them. Those within 0.3 eV can differ, since a flatter band nearby can outweigh that state.", "The rest of the states lies in shells that aren't named, such as most elements' outer s, or in no orbital, as between the atoms.", "The remaining notes are on the crystal's structure and ground state.", "In a crystal of molecules, the gap in r²SCAN+rVV10 was typically 35 to 45% narrower than by G₀W₀ in our tests."], "caution": "Some of these results are doubtful; see the notes after them.", "structure": {"cell": {"a": 6.684, "b": 7.691, "c": 12.834, "alpha": 85.12, "beta": 78.85, "gamma": 83.23}, "sites": [["C", "2i", 0.0267, 0.1104, 0.349], ["C", "2i", 0.0382, 0.2737, 0.5006], ["C", "2i", 0.0704, 0.7888, 0.5674], ["C", "2i", 0.2162, 0.489, 0.2028], ["C", "2i", 0.2403, 0.072, 0.3305], ["C", "2i", 0.2514, 0.2337, 0.4826], ["C", "2i", 0.2428, 0.775, 0.9586], ["C", "2i", 0.2423, 0.6931, 0.8662], ["C", "2i", 0.2903, 0.9401, 0.1571], ["C", "2i", 0.3521, 0.1336, 0.3984], ["C", "2i", 0.3693, 0.2966, 0.5499], ["C", "2i", 0.3959, 0.3182, 0.0564], ["C", "2i", 0.4002, 0.3991, 0.149], ["C", "2i", 0.4244, 0.769, 0.9987], ["C", "2i", 0.4183, 0.6044, 0.8112], ["H", "2i", 0.0385, 0.6498, 0.4335], ["H", "2i", 0.062, 0.9398, 0.7014], ["H", "2i", 0.1111, 0.0929, 0.8345], ["H", "2i", 0.1031, 0.8433, 0.9992], ["H", "2i", 0.1002, 0.7001, 0.8367], ["H", "2i", 0.1599, 0.267, 0.7738], ["H", "2i", 0.2353, 0.7583, 0.554], ["H", "2i", 0.2539, 0.3242, 0.0266], ["H", "2i", 0.4184, 0.5392, 0.7397], ["H", "2i", 0.422, 0.184, 0.8833], ["H", "2i", 0.4986, 0.9274, 0.2545], ["H", "2i", 0.5175, 0.1046, 0.385], ["O", "2i", 0.1234, 0.9983, 0.1337], ["O", "2i", 0.2258, 0.1613, 0.8053], ["N", "2i", 0.0652, 0.5619, 0.2454], ["N", "2i", 0.3507, 0.9719, 0.249], ["N", "2i", 0.4389, 0.8391, 0.0929], ["N", "2i", 0.468, 0.3466, 0.6036]], "relaxed_in": "r²SCAN+rVV10", "starting_structure": "a measured one from the Crystallography Open Database"}, "values": {"filled_shells": {"C 2p": {"electrons_per_atom": 2.7, "centre_eV": -5.26, "lower_mark_eV": -10.1, "upper_mark_eV": -1.5}, "H 1s": {"electrons_per_atom": 0.6, "centre_eV": -6.61, "lower_mark_eV": -10.2, "upper_mark_eV": -3.8}, "O 2p": {"electrons_per_atom": 4.9, "centre_eV": -4.11, "lower_mark_eV": -8.1, "upper_mark_eV": -1.5}, "N 2p": {"electrons_per_atom": 3.6, "centre_eV": -4.71, "lower_mark_eV": -9.5, "upper_mark_eV": -1.5}}, "shares_within_0.3_eV_of_the_valence_band_top_percent": {"C 2p": 61, "N 2p": 38, "the rest": 1}, "shares_within_0.3_eV_of_the_conduction_band_bottom_percent": {"C 2p": 78, "N 2p": 16, "O 2p": 1, "the rest": 4}, "shares_of_the_highest_filled_state_percent": {"C 2p": 62, "N 2p": 37, "the rest": 1}, "shares_of_the_lowest_empty_state_percent": {"C 2p": 76, "N 2p": 18, "O 2p": 1, "the rest": 5}}, "ground_state": {"method": "r²SCAN+rVV10", "program": "our DFT code", "energy_above_hull_meV_per_atom": 215, "magnetic_order": "none"}, "notes_on_the_results": {"notes": ["What a shell has below the lowest energy that is counted, as in the 2s bands of N, O and F, is left out, so its count can be short. That limit may run through a band here, so the marks and centres of C 2p and H 1s may depend on it.", "The remaining notes are on the crystal's structure and ground state.", "Its volume ends 6% smaller than in the measured structure from which it began. The calculation leaves out thermal and zero-point expansion."]}, "run_times": {"this_property": ["Our DFT code, r²SCAN+rVV10 single point with density of states (66 atoms, 48 k-points, 360-point k-mesh for the density of states): 4.8 min on 16 vCPUs (Intel Xeon)."]}}